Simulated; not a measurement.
{"formula": "CaBi3O(PO4)3", "space_group": "P2_1/m", "property": "relaxed structure and formation energy", "method": {"name": "r²SCAN", "program": "dft", "known_error": "On oxides and halides in our tests, it missed measured formation enthalpies by 0.07 eV per atom and volumes by 1% on average. Its competing phases and elements may have used any of our builds. Put on one zero, their energies agreed within 0.13 meV per atom in nine of ten, but about one magnetic run in fifty ended in another state."}, "notes": ["The values with spin–orbit coupling rest on a further run, with no atom moved. All the others leave it out. In our tests on four compounds of Pb, formation energies lay 0.12 eV per atom below measured enthalpies on average without the coupling, and 0.03 below with it.", "The hull is built from a list of measured and predicted phases of these elements, in the same method. Most of those were relaxed by a learned potential and then loosely by DFT, which in a few left the potential's cell as it was.", "Without spin–orbit coupling, which lowers free atoms of Tl, Pb, Bi and Po, the cohesive energy is too high.", "A label such as Bi1 counts that element's sites, in the structure's order.", "The formation energy is relative to fcc Ca, rhombohedral Bi, black P (measured enthalpies usually start from red P or else from white P, which lies higher) and O₂ molecules.", "With spin–orbit coupling a gap in r²SCAN is usually too narrow, so it needn't be nearer the real one than the gap without."], "caution": "Some of these results are doubtful; see the notes after them.", "values": {"formation_energy_eV_per_atom": -2.169, "energy_above_hull_meV_per_atom": 95, "cohesive_energy_eV_per_atom": 4.97, "band_gap_eV": 2.47, "gap_is_direct": false, "least_direct_gap_eV": 2.54, "density_g_per_cm3": 5.54, "volume_Å3_per_atom": 14.52, "magnetic_order": "none", "formation_energy_with_spin_orbit_eV_per_atom": -2.09, "band_gap_with_spin_orbit_eV": 2.13, "least_direct_gap_with_spin_orbit_eV": 2.17, "dimensions_of_bonding": 3, "is_polar": false, "nearest_neighbours_Å": {"P–O": 1.5, "Bi–O": 2.09, "Ca–O": 2.28}, "neighbours": {"Ca": "8 O (1 at 2.28, 6 at 2.57 to 2.61 and 1 at 2.98 Å) [1 more O at 3.46 Å]", "Bi1 and Bi2": "6 O at 2.09 to 2.73 Å", "Bi3": "6 O at 2.22 to 2.61 Å", "P1, P2 and P3": "4 O at 1.50 to 1.58 Å", "O1 and O5": "1 P at 1.55 to 1.58 Å and 2 Bi (1 at 2.14 to 2.37 and 1 at 2.61 to 2.73 Å)", "O2": "3 Bi (1 at 2.09 and 2 at 2.25 Å)", "O3": "1 P at 1.56 Å and 2 Bi at 2.40 and 2.57 Å", "O4": "1 P at 1.50 Å and 1 Ca at 2.28 Å", "O6": "1 P at 1.53 Å and 1 Bi at 2.22 Å (P–O–Bi 147°)", "O7": "1 P at 1.57 Å, 2 Bi at 2.47 Å and 1 Ca at 2.98 Å", "O8, O9 and O10": "1 P at 1.54 to 1.55 Å, 1 Bi at 2.36 to 2.39 Å and 1 Ca at 2.57 to 2.61 Å"}, "shortest_distances_of_other_pairs_Å": {"Ca–P": 3.19, "Bi–Bi": 3.53, "Ca–Bi": 3.96}, "lowest_mixture_of_other_formulas": [{"formula": "BiPO4", "space_group": "P2_1/c", "share_of_atoms": 0.45, "formation_energy_eV_per_atom": -2.089, "structure_is_from": "the Materials Project"}, {"formula": "CaBi6O4(PO4)4", "space_group": "P-1", "share_of_atoms": 0.388, "formation_energy_eV_per_atom": -2.101, "structure_is_from": "the Materials Project"}, {"formula": "Ca3(PO4)2", "space_group": "R3", "share_of_atoms": 0.163, "formation_energy_eV_per_atom": -3.138, "structure_is_from": "the Materials Project"}], "energy_above_that_mixture_meV_per_atom": 95}, "structure": {"cell": {"a": 7.223, "b": 7.052, "c": 11.511, "beta": 97.97}, "sites": [["Ca", "2e", 0.3587, 0.25, 0.8181], ["Bi", "2a", 0, 0, 0], ["Bi", "2e", 0.2756, 0.25, 0.2556], ["Bi", "2e", 0.7583, 0.25, 0.4382], ["P", "2e", 0.2659, 0.25, 0.5387], ["P", "2e", 0.6564, 0.25, 0.1136], ["P", "2e", 0.777, 0.25, 0.753], ["O", "2e", 0.0882, 0.25, 0.4463], ["O", "2e", 0.1677, 0.25, 0.0772], ["O", "2e", 0.4367, 0.25, 0.4693], ["O", "2e", 0.524, 0.25, 0.0015], ["O", "2e", 0.5631, 0.25, 0.2295], ["O", "2e", 0.8415, 0.25, 0.6316], ["O", "2e", 0.9554, 0.25, 0.8482], ["O", "4f", 0.2209, 0.5681, 0.8732], ["O", "4f", 0.2722, 0.0751, 0.6192], ["O", "4f", 0.3415, 0.5752, 0.2273]], "relaxed_in": "r²SCAN", "before_relaxation": {"source": "a calculated one from the Materials Project", "space_group": "P2_1/m", "cell": {"a": 8.472, "b": 7.131, "c": 11.112, "beta": 100.01}, "sites": [["Ca", "2e", 0.3817, 0.25, 0.8177], ["Bi", "2a", 0, 0, 0], ["Bi", "2e", 0.3572, 0.25, 0.2224], ["Bi", "2e", 0.7973, 0.25, 0.4404], ["P", "2e", 0.2236, 0.25, 0.5148], ["P", "2e", 0.6777, 0.25, 0.1091], ["P", "2e", 0.7279, 0.25, 0.7658], ["O", "2e", 0.0546, 0.25, 0.4303], ["O", "2e", 0.126, 0.25, 0.1029], ["O", "2e", 0.3494, 0.25, 0.4295], ["O", "2e", 0.5058, 0.25, 0.0326], ["O", "2e", 0.6504, 0.25, 0.2463], ["O", "2e", 0.7818, 0.25, 0.6417], ["O", "2e", 0.8853, 0.25, 0.8648], ["O", "4f", 0.2314, 0.5646, 0.9078], ["O", "4f", 0.2448, 0.0776, 0.603], ["O", "4f", 0.3809, 0.5807, 0.2152]]}}, "notes_on_the_results": {"notes": ["DFT reaches this structure both by itself and after a learned potential has taken the relaxation's first steps. No distortion of lower symmetry was looked for, except any that an order of spins or orbitals brings, so the crystal may be unstable against one.", "The crystal's relaxation moved far from the starting structure.", "Through its 8 O, Ca shares edges with 2 Bi and 2 P, and corners with 4 Bi and 4 P. Through its 6 O, Bi1 shares edges with 2 Ca and 2 Bi, and corners with 2 Bi (Bi–O–Bi 120°) and 4 P. Through its 6 O, Bi2 shares edges with 1 Bi and 1 P, and corners with 2 Ca, 3 Bi (Bi–O–Bi 120 to 125°) and 3 P. Through its 6 O, Bi3 shares an edge with 1 Bi, and corners with 2 Ca, 1 Bi (Bi–O–Bi 125°) and 6 P. Through its 4 O, P1 shares edges with 1 Ca and 1 Bi, and corners with 4 Bi. Through its 4 O, P2 shares corners with 3 Ca and 4 Bi. Through its 4 O, P3 shares an edge with 1 Ca, and corners with 1 Ca and 5 Bi.", "No moments survive from a start with parallel spins.", "The band gap is indirect, from the zone-boundary point k = (0.5, 0, −0.5) to the zone-boundary point k = (0, 0, 0.5). The least direct gap lies at the zone-boundary point k = (0, 0, 0.5). Here k is in the reciprocal axes of the conventional cell.", "Its band edges weren't searched for again with spin–orbit coupling, so its gap with that may be too wide.", "Without spin–orbit coupling, a wide gap in r²SCAN of an oxide of Bi is typically within about 10% of the measured edge of absorption."]}, "run_times": {"relaxation_and_ground_state": ["The learned potential PET-MAD, first guess at the structure, which DFT may not use (40 atoms): 26 s on 4 vCPUs (AMD EPYC).", "r²SCAN single point, 3 runs (40 atoms): from 21 s (18 k-points, spin-polarised) to 47 s (80 k-points) on 16 vCPUs (Intel Xeon), summing to 90 s.", "r²SCAN single point (40 atoms, 12 k-points): 28 s on 4 vCPUs (Intel Xeon).", "r²SCAN relaxation, 3 runs (40 atoms): from 15 s (12 k-points, 2 steps) to 32 s (18 k-points, 7 steps) on 16 vCPUs, summing to 65 s.", "r²SCAN single point with band energies, 3 runs (40 atoms, 18 k-points): from 10 s (bands at 11 k-points) to 72 s (bands at 69 k-points) on 16 vCPUs (Intel Xeon), summing to 1.9 min.", "r²SCAN+SOC single point with band energies (40 atoms, 12 k-points, bands at 11 k-points): 22 s on 16 vCPUs (AMD EPYC).", "Together these used 81 vCPU-minutes."]}}